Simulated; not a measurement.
{"material": "amorphous HfSiO₄ on GaN", "family": "amorphous insulators on GaN and silicon carbide", "design": {"channel": "GaN", "host": "Si", "guest": "Hf", "share": 0.5, "nitrogen": 0}, "what": "one periodic stack of amorphous HfSiO₄ and GaN(0001), with two interfaces", "formula": "Ga120Hf19H18N120O85Si19", "method": "Quenched from the melt with the learned potential PET-MAD, and partly relaxed in r²SCAN with the channel's inner planes held. The barriers use this stack's line-up, HSE06 edges for the channel, and dielectric-dependent PBE0 edges for the vibrating glass. The channel is two mirrored halves, whose backs are capped with hydrogen and face each other across a gap.", "check_against_measurements": {"summary": "Barriers for holes were compared with 18 photoemission values from three groups, mostly of simple oxides on GaN. A change of insulator within one group's values was 0.63 eV off, against 1.03 eV for predicting no change, but among the metal oxides alone it was hardly better than predicting no change. Barriers for electrons failed the same check (1.6 eV off, no better than no change), and oxynitrides, the interface's own dipole and the other properties are unchecked.", "properties": {"barrier for holes": {"bar": "missed, with an error in a change of 0.63 eV, where 0.5 was allowed and predicting no change gives 1.03", "least_change_taken_as_resolved": "0.65 eV"}}, "failed": {"barrier for electrons": "an error in a change of 1.63 eV, against a bar of 0.50 and 1.60 for predicting no change"}}, "known_limit": "Against 12 measured cases on GaN and SiC, ten of this method's conduction edges were within about 0.8 eV, as often high as low. MgO's was about 3 eV too low, and that of an oxide of Al and Ti 1.5 eV too high. So a change in the barrier for electrons between insulators was no better than predicting none.", "caveats": ["By our own rule, a cell is partly crystallised if its cations' strongest Bragg peak is over half a perfect crystal's. Glassy ones have 0.15 to 0.4 of it, and some lie between.", "The hybrid's gaps of these glasses can miss those of real films by about 2 eV either way. Silica's is 9.9 eV against a measured 8.9 (Afanas'ev and Stesmans, 2000), and MgO's barriers on GaN are 2.3 eV for holes and 0.1 for electrons, against a measured 1.2 and 2.8 (Supardan and colleagues, 2019)."], "against_photoemission": "This very pair wasn't compared. In the check's HfO₂ on GaN, the barrier for holes is 0.31 eV above the median of 2 series of measurements (whose values span 1.3 eV). In the check's SiO₂ on GaN, the barrier for holes is within 0.1 eV of the median of 2 series of measurements (whose values span 1.2 eV). This design may miss by another amount.", "quench_ps": 13.8, "partly_crystallised": false, "strongest_bragg_peak_of_the_cations": 0.199, "barriers_ev": {"electrons": 3.001, "holes": 1.405}, "r2scan_gap_at_one_k_point_ev": 1.921, "largest_force_left_ev_angstrom": 0.117, "structure_from_learned_potential": {"lattice_angstrom": [[9.567, 5.524, 0.0], [-9.567, 5.524, 0.0], [0.0, 0.0, 47.565]], "sites_fractional": [["Ga", 0.9885, 0.4901, 0.5912], ["Ga", 0.1563, 0.8309, 0.5946], ["Ga", 0.0006, 0.0039, 0.5881], ["Ga", 0.1614, 0.3294, 0.5901], ["Ga", 0.3327, 0.6643, 0.5919], ["Ga", 0.3341, 0.1756, 0.589], ["Ga", 0.494, 0.4936, 0.5842], ["Ga", 0.6656, 0.8344, 0.5907], ["Ga", 0.4968, 0.9924, 0.5915], ["Ga", 0.667, 0.3298, 0.5879], ["Ga", 0.8297, 0.6667, 0.5882], ["Ga", 0.8327, 0.1633, 0.5883], ["N", 0.1607, 0.6644, 0.5802], ["N", 0.3288, 0.9984, 0.5807], ["N", 0.1683, 0.1689, 0.575], ["N", 0.3293, 0.4976, 0.5763], ["N", 0.4975, 0.8312, 0.5764], ["N", 0.5049, 0.3341, 0.5739], ["N", 0.6604, 0.6648, 0.5766], ["N", 0.8304, 0.9968, 0.5751], ["N", 0.6621, 0.161, 0.576], ["N", 0.8281, 0.4999, 0.5753], ["N", 0.9998, 0.8342, 0.5764], ["N", 0.9961, 0.331, 0.5755], ["Ga", 0.1656, 0.6666, 0.537], ["Ga", 0.3325, 0.9991, 0.5367], ["Ga", 0.1667, 0.1674, 0.5348], ["Ga", 0.3314, 0.4999, 0.5349], ["Ga", 0.5001, 0.8333, 0.5357], ["Ga", 0.501, 0.3328, 0.5336], ["Ga", 0.6668, 0.6679, 0.5349], ["Ga", 0.8328, 0.9995, 0.5348], ["Ga", 0.6661, 0.1653, 0.5351], ["Ga", 0.8329, 0.4998, 0.5348], ["Ga", 0.0012, 0.8339, 0.5354], ["Ga", 0.9995, 0.3332, 0.5351], ["N", 0.0, 0.5, 0.5218], ["N", 0.1667, 0.8333, 0.5218], ["N", 0.0, 0.0, 0.5218], ["N", 0.1667, 0.3333, 0.5218], ["N", 0.3333, 0.6667, 0.5218], ["N", 0.3333, 0.1667, 0.5218], ["N", 0.5, 0.5, 0.5218], ["N", 0.6667, 0.8333, 0.5218], ["N", 0.5, 0.0, 0.5218], ["N", 0.6667, 0.3333, 0.5218], ["N", 0.8333, 0.6667, 0.5218], ["N", 0.8333, 0.1667, 0.5218], ["Ga", 0.0, 0.5, 0.4807], ["Ga", 0.1667, 0.8333, 0.4807], ["Ga", 0.0, 0.0, 0.4807], ["Ga", 0.1667, 0.3333, 0.4807], ["Ga", 0.3333, 0.6667, 0.4807], ["Ga", 0.3333, 0.1667, 0.4807], ["Ga", 0.5, 0.5, 0.4807], ["Ga", 0.6667, 0.8333, 0.4807], ["Ga", 0.5, 0.0, 0.4807], ["Ga", 0.6667, 0.3333, 0.4807], ["Ga", 0.8333, 0.6667, 0.4807], ["Ga", 0.8333, 0.1667, 0.4807], ["N", 0.1667, 0.6667, 0.4672], ["N", 0.3333, 1.0, 0.4672], ["N", 0.1667, 0.1667, 0.4672], ["N", 0.3333, 0.5, 0.4672], ["N", 0.5, 0.8333, 0.4672], ["N", 0.5, 0.3333, 0.4672], ["N", 0.6667, 0.6667, 0.4672], ["N", 0.8333, 1.0, 0.4672], ["N", 0.6667, 0.1667, 0.4672], ["N", 0.8333, 0.5, 0.4672], ["N", 0.0, 0.8333, 0.4672], ["N", 1.0, 0.3333, 0.4672], ["Ga", 0.1667, 0.6667, 0.4261], ["Ga", 0.3333, 1.0, 0.4261], ["Ga", 0.1667, 0.1667, 0.4261], ["Ga", 0.3333, 0.5, 0.4261], ["Ga", 0.5, 0.8333, 0.4261], ["Ga", 0.5, 0.3333, 0.4261], ["Ga", 0.6667, 0.6667, 0.4261], ["Ga", 0.8333, 1.0, 0.4261], ["Ga", 0.6667, 0.1667, 0.4261], ["Ga", 0.8333, 0.5, 0.4261], ["Ga", 0.0, 0.8333, 0.4261], ["Ga", 1.0, 0.3333, 0.4261], ["N", 0.0, 0.5, 0.4126], ["N", 0.1667, 0.8333, 0.4126], ["N", 0.0, 0.0, 0.4126], ["N", 0.1667, 0.3333, 0.4126], ["N", 0.3333, 0.6667, 0.4126], ["N", 0.3333, 0.1667, 0.4126], ["N", 0.5, 0.5, 0.4126], ["N", 0.6667, 0.8333, 0.4126], ["N", 0.5, 0.0, 0.4126], ["N", 0.6667, 0.3333, 0.4126], ["N", 0.8333, 0.6667, 0.4126], ["N", 0.8333, 0.1667, 0.4126], ["Ga", 0.0, 0.5, 0.3715], ["Ga", 0.1667, 0.8333, 0.3715], ["Ga", 0.0, 0.0, 0.3715], ["Ga", 0.1667, 0.3333, 0.3715], ["Ga", 0.3333, 0.6667, 0.3715], ["Ga", 0.3333, 0.1667, 0.3715], ["Ga", 0.5, 0.5, 0.3715], ["Ga", 0.6667, 0.8333, 0.3715], ["Ga", 0.5, 0.0, 0.3715], ["Ga", 0.6667, 0.3333, 0.3715], ["Ga", 0.8333, 0.6667, 0.3715], ["Ga", 0.8333, 0.1667, 0.3715], ["N", 0.1667, 0.6667, 0.358], ["N", 0.3333, 1.0, 0.358], ["N", 0.1667, 0.1667, 0.358], ["N", 0.3333, 0.5, 0.358], ["N", 0.5, 0.8333, 0.358], ["N", 0.5, 0.3333, 0.358], ["N", 0.6667, 0.6667, 0.358], ["N", 0.8333, 1.0, 0.358], ["N", 0.6667, 0.1667, 0.358], ["N", 0.8333, 0.5, 0.358], ["N", 0.0, 0.8333, 0.358], ["N", 1.0, 0.3333, 0.358], ["H", 0.3333, 1.0, 0.3366], ["H", 0.1667, 0.1667, 0.3366], ["H", 0.3333, 0.5, 0.3366], ["H", 0.5, 0.8333, 0.3366], ["H", 0.6667, 0.6667, 0.3366], ["H", 0.6667, 0.1667, 0.3366], ["H", 0.8333, 0.5, 0.3366], ["H", 0.0, 0.8333, 0.3366], ["H", 1.0, 0.3333, 0.3366], ["Ga", 0.0006, 0.5047, 0.9982], ["Ga", 0.1703, 0.8367, 0.9996], ["Ga", 0.9971, 0.9994, 0.0004], ["Ga", 0.167, 0.3332, 0.9987], ["Ga", 0.3257, 0.6606, 0.0026], ["Ga", 0.3416, 0.1722, 0.9989], ["Ga", 0.4973, 0.5026, 1.0], ["Ga", 0.6633, 0.834, 0.0008], ["Ga", 0.5033, 0.9947, 0.0015], ["Ga", 0.6707, 0.3381, 0.0032], ["Ga", 0.8348, 0.6685, 0.0013], ["Ga", 0.8324, 0.1722, 1.0], ["N", 0.1632, 0.668, 0.0142], ["N", 0.3391, 0.0053, 0.0125], ["N", 0.1691, 0.1641, 0.012], ["N", 0.3295, 0.4963, 0.0147], ["N", 0.4955, 0.825, 0.0152], ["N", 0.5013, 0.3375, 0.0137], ["N", 0.6682, 0.6675, 0.0135], ["N", 0.8302, 0.003, 0.0133], ["N", 0.6646, 0.1684, 0.0147], ["N", 0.8366, 0.5047, 0.0141], ["N", 0.0016, 0.8339, 0.0133], ["N", 0.0018, 0.3378, 0.0122], ["Ga", 0.1658, 0.6666, 0.0547], ["Ga", 0.3343, 0.0011, 0.0542], ["Ga", 0.1675, 0.1667, 0.0539], ["Ga", 0.3326, 0.4991, 0.055], ["Ga", 0.4996, 0.8319, 0.0555], ["Ga", 0.4995, 0.3338, 0.0548], ["Ga", 0.6666, 0.6664, 0.0546], ["Ga", 0.8328, 0.0006, 0.0545], ["Ga", 0.6666, 0.1665, 0.0552], ["Ga", 0.8349, 0.5011, 0.0551], ["Ga", 0.0007, 0.8334, 0.0545], ["Ga", 0.0008, 0.3346, 0.0538], ["N", 0.0, 0.5, 0.0681], ["N", 0.1667, 0.8333, 0.0681], ["N", 0.0, 0.0, 0.0681], ["N", 0.1667, 0.3333, 0.0681], ["N", 0.3333, 0.6667, 0.0681], ["N", 0.3333, 0.1667, 0.0681], ["N", 0.5, 0.5, 0.0681], ["N", 0.6667, 0.8333, 0.0681], ["N", 0.5, 0.0, 0.0681], ["N", 0.6667, 0.3333, 0.0681], ["N", 0.8333, 0.6667, 0.0681], ["N", 0.8333, 0.1667, 0.0681], ["Ga", 0.0, 0.5, 0.1092], ["Ga", 0.1667, 0.8333, 0.1092], ["Ga", 0.0, 0.0, 0.1092], ["Ga", 0.1667, 0.3333, 0.1092], ["Ga", 0.3333, 0.6667, 0.1092], ["Ga", 0.3333, 0.1667, 0.1092], ["Ga", 0.5, 0.5, 0.1092], ["Ga", 0.6667, 0.8333, 0.1092], ["Ga", 0.5, 0.0, 0.1092], ["Ga", 0.6667, 0.3333, 0.1092], ["Ga", 0.8333, 0.6667, 0.1092], ["Ga", 0.8333, 0.1667, 0.1092], ["N", 0.1667, 0.6667, 0.1227], ["N", 0.3333, 1.0, 0.1227], ["N", 0.1667, 0.1667, 0.1227], ["N", 0.3333, 0.5, 0.1227], ["N", 0.5, 0.8333, 0.1227], ["N", 0.5, 0.3333, 0.1227], ["N", 0.6667, 0.6667, 0.1227], ["N", 0.8333, 1.0, 0.1227], ["N", 0.6667, 0.1667, 0.1227], ["N", 0.8333, 0.5, 0.1227], ["N", 0.0, 0.8333, 0.1227], ["N", 1.0, 0.3333, 0.1227], ["Ga", 0.1667, 0.6667, 0.1638], ["Ga", 0.3333, 1.0, 0.1638], ["Ga", 0.1667, 0.1667, 0.1638], ["Ga", 0.3333, 0.5, 0.1638], ["Ga", 0.5, 0.8333, 0.1638], ["Ga", 0.5, 0.3333, 0.1638], ["Ga", 0.6667, 0.6667, 0.1638], ["Ga", 0.8333, 1.0, 0.1638], ["Ga", 0.6667, 0.1667, 0.1638], ["Ga", 0.8333, 0.5, 0.1638], ["Ga", 0.0, 0.8333, 0.1638], ["Ga", 1.0, 0.3333, 0.1638], ["N", 0.0, 0.5, 0.1773], ["N", 0.1667, 0.8333, 0.1773], ["N", 0.0, 0.0, 0.1773], ["N", 0.1667, 0.3333, 0.1773], ["N", 0.3333, 0.6667, 0.1773], ["N", 0.3333, 0.1667, 0.1773], ["N", 0.5, 0.5, 0.1773], ["N", 0.6667, 0.8333, 0.1773], ["N", 0.5, 0.0, 0.1773], ["N", 0.6667, 0.3333, 0.1773], ["N", 0.8333, 0.6667, 0.1773], ["N", 0.8333, 0.1667, 0.1773], ["Ga", 0.0, 0.5, 0.2184], ["Ga", 0.1667, 0.8333, 0.2184], ["Ga", 0.0, 0.0, 0.2184], ["Ga", 0.1667, 0.3333, 0.2184], ["Ga", 0.3333, 0.6667, 0.2184], ["Ga", 0.3333, 0.1667, 0.2184], ["Ga", 0.5, 0.5, 0.2184], ["Ga", 0.6667, 0.8333, 0.2184], ["Ga", 0.5, 0.0, 0.2184], ["Ga", 0.6667, 0.3333, 0.2184], ["Ga", 0.8333, 0.6667, 0.2184], ["Ga", 0.8333, 0.1667, 0.2184], ["N", 0.1667, 0.6667, 0.2319], ["N", 0.3333, 1.0, 0.2319], ["N", 0.1667, 0.1667, 0.2319], ["N", 0.3333, 0.5, 0.2319], ["N", 0.5, 0.8333, 0.2319], ["N", 0.5, 0.3333, 0.2319], ["N", 0.6667, 0.6667, 0.2319], ["N", 0.8333, 1.0, 0.2319], ["N", 0.6667, 0.1667, 0.2319], ["N", 0.8333, 0.5, 0.2319], ["N", 0.0, 0.8333, 0.2319], ["N", 1.0, 0.3333, 0.2319], ["H", 0.3333, 1.0, 0.2533], ["H", 0.1667, 0.1667, 0.2533], ["H", 0.3333, 0.5, 0.2533], ["H", 0.5, 0.8333, 0.2533], ["H", 0.6667, 0.6667, 0.2533], ["H", 0.6667, 0.1667, 0.2533], ["H", 0.8333, 0.5, 0.2533], ["H", 0.0, 0.8333, 0.2533], ["H", 1.0, 0.3333, 0.2533], ["O", 0.8306, 0.6831, 0.9567], ["O", 0.3757, 0.6824, 0.6284], ["Si", 0.2059, 0.9762, 0.7707], ["O", 0.1971, 0.5303, 0.7989], ["O", 0.7105, 0.2152, 0.6703], ["Si", 0.4811, 0.3927, 0.7404], ["Hf", 0.3676, 0.6821, 0.8268], ["O", 0.381, 0.7678, 0.9175], ["O", 0.159, 0.1166, 0.6934], ["O", 0.2955, 0.783, 0.8011], ["Si", 0.8225, 0.8281, 0.9492], ["O", 0.9478, 0.1577, 0.6769], ["O", 0.9195, 0.152, 0.7391], ["O", 0.5975, 0.3888, 0.918], ["Si", 0.4738, 0.2622, 0.6458], ["Si", 0.6108, 0.9727, 0.8589], ["Hf", 0.658, 0.4223, 0.8754], ["Hf", 0.5796, 0.1734, 0.762], ["O", 0.4662, 0.2936, 0.8648], ["O", 0.3778, 0.2785, 0.6224], ["O", 0.1439, 0.3405, 0.6268], ["O", 0.8212, 0.8539, 0.9157], ["O", 0.0048, 0.7243, 0.8438], ["O", 0.2165, 0.8637, 0.9003], ["O", 0.5295, 0.4821, 0.7694], ["O", 0.6139, 0.4851, 0.8209], ["Hf", 0.8929, 0.4343, 0.6654], ["O", 0.3123, 0.3029, 0.7426], ["Si", 0.803, 0.9785, 0.9003], ["O", 0.1339, 0.3647, 0.7139], ["O", 0.3791, 0.1141, 0.6613], ["O", 0.6871, 0.9542, 0.6794], ["Si", 0.9471, 0.7422, 0.6493], ["O", 0.7473, 0.3774, 0.8387], ["Hf", 0.1757, 0.6516, 0.7695], ["O", 0.8289, 0.6845, 0.626], ["O", 0.6689, 0.795, 0.9611], ["O", 0.6868, 0.3751, 0.9642], ["O", 0.5243, 0.988, 0.6321], ["O", 0.4956, 0.9832, 0.8795], ["O", 0.0817, 0.4736, 0.6698], ["Hf", 0.1892, 0.9769, 0.6745], ["O", 0.7188, 0.3784, 0.7805], ["Si", 0.9173, 0.2363, 0.7689], ["Hf", 0.5097, 0.7826, 0.6581], ["Hf", 0.8396, 0.5299, 0.9338], ["O", 0.2925, 1.0, 0.8526], ["O", 0.3853, 0.5185, 0.9139], ["O", 0.7153, 0.0165, 0.9219], ["O", 0.3283, 0.7671, 0.7437], ["Si", 0.6677, 0.0825, 0.9464], ["O", 0.7986, 0.6108, 0.894], ["O", 0.9479, 0.1154, 0.8916], ["O", 0.0257, 0.238, 0.7916], ["Si", 0.0371, 0.4304, 0.7219], ["O", 0.9773, 0.3508, 0.8471], ["O", 0.883, 0.3524, 0.7075], ["O", 0.2177, 0.8629, 0.702], ["O", 0.546, 0.2933, 0.7365], ["Hf", 0.2012, 0.723, 0.9353], ["O", 0.5344, 0.8742, 0.8334], ["O", 0.2058, 0.0233, 0.8046], ["O", 0.2793, 0.512, 0.8496], ["O", 0.337, 0.4004, 0.675], ["Hf", 0.1404, 0.3332, 0.6668], ["Si", 0.5005, 0.4908, 0.6811], ["Hf", 0.0009, 0.7641, 0.8831], ["Si", 0.3294, 0.9045, 0.8748], ["O", 0.806, 0.1939, 0.9629], ["O", 0.5562, 0.9608, 0.967], ["O", 0.4713, 0.5093, 0.9623], ["O", 0.112, 0.8304, 0.6357], ["O", 0.2676, 0.7675, 0.8546], ["O", 0.1746, 0.315, 0.9611], ["O", 0.9553, 0.8709, 0.6688], ["Si", 0.8219, 0.298, 0.8567], ["O", 0.5647, 0.3997, 0.6649], ["O", 0.3396, 0.3549, 0.8112], ["O", 0.1994, 0.8517, 0.962], ["O", 0.951, 0.9589, 0.9634], ["O", 0.1119, 0.7997, 0.7771], ["O", 0.619, 0.0871, 0.729], ["Si", 0.6541, 0.3669, 0.81], ["O", 0.8983, 0.4338, 0.6248], ["O", 0.5338, 0.5015, 0.7143], ["O", 0.1132, 0.0178, 0.7517], ["O", 0.3672, 0.0361, 0.7637], ["Hf", 0.859, 0.9823, 0.6529], ["O", 0.5068, 0.216, 0.81], ["Si", 0.6587, 0.1397, 0.6399], ["O", 0.3677, 0.748, 0.6882], ["Hf", 0.338, 0.1924, 0.8333], ["O", 0.725, 0.1334, 0.8519], ["O", 0.6014, 0.2492, 0.6267], ["O", 0.0185, 0.6293, 0.9119], ["Hf", 0.3175, 0.3437, 0.935], ["O", 0.0399, 0.9551, 0.8791], ["O", 0.578, 0.1498, 0.9331], ["Hf", 0.7696, 0.1274, 0.7045], ["Si", 0.491, 0.4935, 0.8013], ["O", 0.6868, 0.8528, 0.629], ["O", 0.7959, 0.1416, 0.6268], ["O", 0.7853, 0.3473, 0.8872], ["Hf", 0.1792, 0.8412, 0.8228], ["O", 0.3021, 0.6449, 0.9639], ["O", 0.0054, 0.0396, 0.6251], ["O", 0.9908, 0.543, 0.9605], ["O", 0.2105, 0.2004, 0.9057], ["Hf", 0.141, 0.3596, 0.8259], ["Si", 0.0941, 0.1206, 0.8819], ["Hf", 0.1256, 0.1775, 0.7301], ["O", 0.7593, 0.1739, 0.7777], ["Hf", 0.4633, 0.6761, 0.9391], ["O", 0.4967, 0.6364, 0.8069], ["Si", 0.5559, 0.2747, 0.9432], ["Si", 0.268, 0.7523, 0.7118], ["O", 0.1151, 0.6029, 0.7213], ["O", 0.6967, 0.9065, 0.8747], ["O", 0.0051, 0.4105, 0.7565], ["O", 0.566, 0.6458, 0.6689], ["O", 0.4033, 0.2255, 0.9576], ["O", 0.9249, 0.6229, 0.6713], ["O", 0.1555, 0.1952, 0.851]]}, "structure_after_r2scan": {"lattice_angstrom": [[9.567, 5.524, 0.0], [-9.567, 5.524, 0.0], [0.0, 0.0, 47.565]], "sites_fractional": [["Ga", 0.9897, 0.4909, 0.5914], ["Ga", 0.1584, 0.8323, 0.5946], ["Ga", 0.0014, 0.0037, 0.5881], ["Ga", 0.1623, 0.3303, 0.5906], ["Ga", 0.3347, 0.6651, 0.5921], ["Ga", 0.3366, 0.1782, 0.5893], ["Ga", 0.4941, 0.4917, 0.5853], ["Ga", 0.6664, 0.8342, 0.5909], ["Ga", 0.4987, 0.9939, 0.5918], ["Ga", 0.6687, 0.3305, 0.5882], ["Ga", 0.8312, 0.6674, 0.5887], ["Ga", 0.8338, 0.1634, 0.5886], ["N", 0.1626, 0.6653, 0.5802], ["N", 0.3307, 0.0003, 0.5807], ["N", 0.1697, 0.1698, 0.5753], ["N", 0.3304, 0.4976, 0.5765], ["N", 0.499, 0.8325, 0.5765], ["N", 0.5071, 0.3343, 0.5737], ["N", 0.661, 0.664, 0.577], ["N", 0.8311, 0.9971, 0.5751], ["N", 0.6635, 0.1619, 0.5761], ["N", 0.8294, 0.5005, 0.5755], ["N", 0.0009, 0.8343, 0.5764], ["N", 0.9973, 0.3315, 0.5758], ["Ga", 0.1658, 0.6666, 0.5372], ["Ga", 0.3327, 0.9993, 0.5369], ["Ga", 0.167, 0.1676, 0.535], ["Ga", 0.3316, 0.4998, 0.5353], ["Ga", 0.5003, 0.8335, 0.5359], ["Ga", 0.5014, 0.3331, 0.5337], ["Ga", 0.6667, 0.6676, 0.5353], ["Ga", 0.8328, 0.9997, 0.535], ["Ga", 0.6661, 0.1654, 0.5353], ["Ga", 0.833, 0.5, 0.5351], ["Ga", 0.0013, 0.8339, 0.5356], ["Ga", 0.9997, 0.3332, 0.5354], ["N", 0.0, 0.5, 0.5218], ["N", 0.1667, 0.8333, 0.5218], ["N", 0.0, 0.0, 0.5218], ["N", 0.1667, 0.3333, 0.5218], ["N", 0.3333, 0.6667, 0.5218], ["N", 0.3333, 0.1667, 0.5218], ["N", 0.5, 0.5, 0.5218], ["N", 0.6667, 0.8333, 0.5218], ["N", 0.5, 0.0, 0.5218], ["N", 0.6667, 0.3333, 0.5218], ["N", 0.8333, 0.6667, 0.5218], ["N", 0.8333, 0.1667, 0.5218], ["Ga", 0.0, 0.5, 0.4807], ["Ga", 0.1667, 0.8333, 0.4807], ["Ga", 0.0, 0.0, 0.4807], ["Ga", 0.1667, 0.3333, 0.4807], ["Ga", 0.3333, 0.6667, 0.4807], ["Ga", 0.3333, 0.1667, 0.4807], ["Ga", 0.5, 0.5, 0.4807], ["Ga", 0.6667, 0.8333, 0.4807], ["Ga", 0.5, 0.0, 0.4807], ["Ga", 0.6667, 0.3333, 0.4807], ["Ga", 0.8333, 0.6667, 0.4807], ["Ga", 0.8333, 0.1667, 0.4807], ["N", 0.1667, 0.6667, 0.4672], ["N", 0.3333, 1.0, 0.4672], ["N", 0.1667, 0.1667, 0.4672], ["N", 0.3333, 0.5, 0.4672], ["N", 0.5, 0.8333, 0.4672], ["N", 0.5, 0.3333, 0.4672], ["N", 0.6667, 0.6667, 0.4672], ["N", 0.8333, 1.0, 0.4672], ["N", 0.6667, 0.1667, 0.4672], ["N", 0.8333, 0.5, 0.4672], ["N", 0.0, 0.8333, 0.4672], ["N", 1.0, 0.3333, 0.4672], ["Ga", 0.1667, 0.6667, 0.4261], ["Ga", 0.3333, 1.0, 0.4261], ["Ga", 0.1667, 0.1667, 0.4261], ["Ga", 0.3333, 0.5, 0.4261], ["Ga", 0.5, 0.8333, 0.4261], ["Ga", 0.5, 0.3333, 0.4261], ["Ga", 0.6667, 0.6667, 0.4261], ["Ga", 0.8333, 1.0, 0.4261], ["Ga", 0.6667, 0.1667, 0.4261], ["Ga", 0.8333, 0.5, 0.4261], ["Ga", 0.0, 0.8333, 0.4261], ["Ga", 1.0, 0.3333, 0.4261], ["N", 0.0, 0.5, 0.4126], ["N", 0.1667, 0.8333, 0.4126], ["N", 0.0, 0.0, 0.4126], ["N", 0.1667, 0.3333, 0.4126], ["N", 0.3333, 0.6667, 0.4126], ["N", 0.3333, 0.1667, 0.4126], ["N", 0.5, 0.5, 0.4126], ["N", 0.6667, 0.8333, 0.4126], ["N", 0.5, 0.0, 0.4126], ["N", 0.6667, 0.3333, 0.4126], ["N", 0.8333, 0.6667, 0.4126], ["N", 0.8333, 0.1667, 0.4126], ["Ga", 0.0, 0.5, 0.3715], ["Ga", 0.1667, 0.8333, 0.3715], ["Ga", 0.0, 0.0, 0.3715], ["Ga", 0.1667, 0.3333, 0.3715], ["Ga", 0.3333, 0.6667, 0.3715], ["Ga", 0.3333, 0.1667, 0.3715], ["Ga", 0.5, 0.5, 0.3715], ["Ga", 0.6667, 0.8333, 0.3715], ["Ga", 0.5, 0.0, 0.3715], ["Ga", 0.6667, 0.3333, 0.3715], ["Ga", 0.8333, 0.6667, 0.3715], ["Ga", 0.8333, 0.1667, 0.3715], ["N", 0.1667, 0.6667, 0.358], ["N", 0.3333, 1.0, 0.358], ["N", 0.1667, 0.1667, 0.358], ["N", 0.3333, 0.5, 0.358], ["N", 0.5, 0.8333, 0.358], ["N", 0.5, 0.3333, 0.358], ["N", 0.6667, 0.6667, 0.358], ["N", 0.8333, 1.0, 0.358], ["N", 0.6667, 0.1667, 0.358], ["N", 0.8333, 0.5, 0.358], ["N", 0.0, 0.8333, 0.358], ["N", 1.0, 0.3333, 0.358], ["H", 0.3333, 1.0, 0.3366], ["H", 0.1667, 0.1667, 0.3366], ["H", 0.3333, 0.5, 0.3366], ["H", 0.5, 0.8333, 0.3366], ["H", 0.6667, 0.6667, 0.3366], ["H", 0.6667, 0.1667, 0.3366], ["H", 0.8333, 0.5, 0.3366], ["H", 0.0, 0.8333, 0.3366], ["H", 1.0, 0.3333, 0.3366], ["Ga", 0.0018, 0.5049, 0.9978], ["Ga", 0.171, 0.8364, 0.9993], ["Ga", 0.9988, 0.9993, 0.0001], ["Ga", 0.1679, 0.3335, 0.9986], ["Ga", 0.327, 0.6606, 0.0022], ["Ga", 0.3432, 0.1722, 0.9988], ["Ga", 0.4986, 0.5029, 0.9998], ["Ga", 0.6652, 0.8338, 0.0005], ["Ga", 0.5044, 0.9945, 0.0009], ["Ga", 0.6719, 0.3379, 0.0028], ["Ga", 0.8356, 0.668, 0.0005], ["Ga", 0.8334, 0.1716, 0.9996], ["N", 0.1647, 0.668, 0.014], ["N", 0.3404, 0.005, 0.0123], ["N", 0.1707, 0.1643, 0.0118], ["N", 0.3308, 0.4965, 0.0146], ["N", 0.4976, 0.8255, 0.0148], ["N", 0.5028, 0.3376, 0.0135], ["N", 0.6696, 0.6677, 0.0134], ["N", 0.8319, 0.0029, 0.0132], ["N", 0.6657, 0.1682, 0.0144], ["N", 0.8376, 0.5049, 0.0138], ["N", 0.0023, 0.8334, 0.0132], ["N", 0.0023, 0.3376, 0.0121], ["Ga", 0.1658, 0.6665, 0.0545], ["Ga", 0.3344, 0.0011, 0.054], ["Ga", 0.1676, 0.1667, 0.0538], ["Ga", 0.3327, 0.4992, 0.0548], ["Ga", 0.4997, 0.8319, 0.0552], ["Ga", 0.4997, 0.3339, 0.0546], ["Ga", 0.6669, 0.6665, 0.0545], ["Ga", 0.8328, 0.0006, 0.0543], ["Ga", 0.6666, 0.1665, 0.055], ["Ga", 0.835, 0.5015, 0.0548], ["Ga", 0.0005, 0.8331, 0.0543], ["Ga", 0.0008, 0.3346, 0.0536], ["N", 0.0, 0.5, 0.0681], ["N", 0.1667, 0.8333, 0.0681], ["N", 0.0, 0.0, 0.0681], ["N", 0.1667, 0.3333, 0.0681], ["N", 0.3333, 0.6667, 0.0681], ["N", 0.3333, 0.1667, 0.0681], ["N", 0.5, 0.5, 0.0681], ["N", 0.6667, 0.8333, 0.0681], ["N", 0.5, 0.0, 0.0681], ["N", 0.6667, 0.3333, 0.0681], ["N", 0.8333, 0.6667, 0.0681], ["N", 0.8333, 0.1667, 0.0681], ["Ga", 0.0, 0.5, 0.1092], ["Ga", 0.1667, 0.8333, 0.1092], ["Ga", 0.0, 0.0, 0.1092], ["Ga", 0.1667, 0.3333, 0.1092], ["Ga", 0.3333, 0.6667, 0.1092], ["Ga", 0.3333, 0.1667, 0.1092], ["Ga", 0.5, 0.5, 0.1092], ["Ga", 0.6667, 0.8333, 0.1092], ["Ga", 0.5, 0.0, 0.1092], ["Ga", 0.6667, 0.3333, 0.1092], ["Ga", 0.8333, 0.6667, 0.1092], ["Ga", 0.8333, 0.1667, 0.1092], ["N", 0.1667, 0.6667, 0.1227], ["N", 0.3333, 1.0, 0.1227], ["N", 0.1667, 0.1667, 0.1227], ["N", 0.3333, 0.5, 0.1227], ["N", 0.5, 0.8333, 0.1227], ["N", 0.5, 0.3333, 0.1227], ["N", 0.6667, 0.6667, 0.1227], ["N", 0.8333, 1.0, 0.1227], ["N", 0.6667, 0.1667, 0.1227], ["N", 0.8333, 0.5, 0.1227], ["N", 0.0, 0.8333, 0.1227], ["N", 1.0, 0.3333, 0.1227], ["Ga", 0.1667, 0.6667, 0.1638], ["Ga", 0.3333, 1.0, 0.1638], ["Ga", 0.1667, 0.1667, 0.1638], ["Ga", 0.3333, 0.5, 0.1638], ["Ga", 0.5, 0.8333, 0.1638], ["Ga", 0.5, 0.3333, 0.1638], ["Ga", 0.6667, 0.6667, 0.1638], ["Ga", 0.8333, 1.0, 0.1638], ["Ga", 0.6667, 0.1667, 0.1638], ["Ga", 0.8333, 0.5, 0.1638], ["Ga", 0.0, 0.8333, 0.1638], ["Ga", 1.0, 0.3333, 0.1638], ["N", 0.0, 0.5, 0.1773], ["N", 0.1667, 0.8333, 0.1773], ["N", 0.0, 0.0, 0.1773], ["N", 0.1667, 0.3333, 0.1773], ["N", 0.3333, 0.6667, 0.1773], ["N", 0.3333, 0.1667, 0.1773], ["N", 0.5, 0.5, 0.1773], ["N", 0.6667, 0.8333, 0.1773], ["N", 0.5, 0.0, 0.1773], ["N", 0.6667, 0.3333, 0.1773], ["N", 0.8333, 0.6667, 0.1773], ["N", 0.8333, 0.1667, 0.1773], ["Ga", 0.0, 0.5, 0.2184], ["Ga", 0.1667, 0.8333, 0.2184], ["Ga", 0.0, 0.0, 0.2184], ["Ga", 0.1667, 0.3333, 0.2184], ["Ga", 0.3333, 0.6667, 0.2184], ["Ga", 0.3333, 0.1667, 0.2184], ["Ga", 0.5, 0.5, 0.2184], ["Ga", 0.6667, 0.8333, 0.2184], ["Ga", 0.5, 0.0, 0.2184], ["Ga", 0.6667, 0.3333, 0.2184], ["Ga", 0.8333, 0.6667, 0.2184], ["Ga", 0.8333, 0.1667, 0.2184], ["N", 0.1667, 0.6667, 0.2319], ["N", 0.3333, 1.0, 0.2319], ["N", 0.1667, 0.1667, 0.2319], ["N", 0.3333, 0.5, 0.2319], ["N", 0.5, 0.8333, 0.2319], ["N", 0.5, 0.3333, 0.2319], ["N", 0.6667, 0.6667, 0.2319], ["N", 0.8333, 1.0, 0.2319], ["N", 0.6667, 0.1667, 0.2319], ["N", 0.8333, 0.5, 0.2319], ["N", 0.0, 0.8333, 0.2319], ["N", 1.0, 0.3333, 0.2319], ["H", 0.3333, 1.0, 0.2533], ["H", 0.1667, 0.1667, 0.2533], ["H", 0.3333, 0.5, 0.2533], ["H", 0.5, 0.8333, 0.2533], ["H", 0.6667, 0.6667, 0.2533], ["H", 0.6667, 0.1667, 0.2533], ["H", 0.8333, 0.5, 0.2533], ["H", 0.0, 0.8333, 0.2533], ["H", 1.0, 0.3333, 0.2533], ["O", 0.8327, 0.6824, 0.9566], ["O", 0.3815, 0.6824, 0.6284], ["Si", 0.2126, 0.9752, 0.7716], ["O", 0.2178, 0.5302, 0.7978], ["O", 0.714, 0.2156, 0.6706], ["Si", 0.485, 0.3961, 0.7421], ["Hf", 0.3781, 0.6838, 0.8272], ["O", 0.3811, 0.7638, 0.9168], ["O", 0.1642, 0.1194, 0.6957], ["O", 0.3007, 0.7797, 0.8017], ["Si", 0.8256, 0.8278, 0.949], ["O", 0.9518, 0.1569, 0.6769], ["O", 0.9223, 0.1538, 0.7396], ["O", 0.612, 0.393, 0.9172], ["Si", 0.4781, 0.2667, 0.646], ["Si", 0.6181, 0.9746, 0.859], ["Hf", 0.6689, 0.4268, 0.8736], ["Hf", 0.5842, 0.1737, 0.7625], ["O", 0.4767, 0.291, 0.8654], ["O", 0.3894, 0.2899, 0.6218], ["O", 0.1462, 0.3333, 0.6275], ["O", 0.8262, 0.8531, 0.9155], ["O", 0.0114, 0.7232, 0.8441], ["O", 0.2216, 0.8642, 0.9007], ["O", 0.5391, 0.4871, 0.7709], ["O", 0.6258, 0.4831, 0.8225], ["Hf", 0.8977, 0.4368, 0.6658], ["O", 0.3161, 0.3111, 0.7448], ["Si", 0.8072, 0.9771, 0.9], ["O", 0.1363, 0.3652, 0.7145], ["O", 0.378, 0.1177, 0.6608], ["O", 0.6894, 0.955, 0.6795], ["Si", 0.9563, 0.7459, 0.6494], ["O", 0.7591, 0.3755, 0.8382], ["Hf", 0.1844, 0.6506, 0.77], ["O", 0.8355, 0.6867, 0.6265], ["O", 0.6722, 0.7965, 0.9608], ["O", 0.6908, 0.3734, 0.9638], ["O", 0.5268, 0.9903, 0.6322], ["O", 0.5032, 0.9818, 0.8802], ["O", 0.085, 0.4734, 0.6694], ["Hf", 0.1934, 0.9805, 0.6764], ["O", 0.7256, 0.3808, 0.7801], ["Si", 0.9218, 0.2364, 0.7698], ["Hf", 0.5138, 0.782, 0.6585], ["Hf", 0.8419, 0.5278, 0.9328], ["O", 0.3017, 0.9997, 0.8533], ["O", 0.3866, 0.5158, 0.9137], ["O", 0.717, 0.0121, 0.9215], ["O", 0.3355, 0.7664, 0.744], ["Si", 0.6692, 0.0802, 0.9456], ["O", 0.8033, 0.6134, 0.8932], ["O", 0.952, 0.1148, 0.8913], ["O", 0.0361, 0.2391, 0.791], ["Si", 0.0398, 0.4306, 0.723], ["O", 0.9877, 0.3506, 0.8464], ["O", 0.8874, 0.3541, 0.7079], ["O", 0.2239, 0.864, 0.7028], ["O", 0.5438, 0.2917, 0.738], ["Hf", 0.2025, 0.7214, 0.9353], ["O", 0.5408, 0.8815, 0.8328], ["O", 0.2145, 0.0232, 0.8054], ["O", 0.2854, 0.5138, 0.8499], ["O", 0.342, 0.4024, 0.6755], ["Hf", 0.1443, 0.3334, 0.6677], ["Si", 0.505, 0.4919, 0.6823], ["Hf", 0.0065, 0.7655, 0.8831], ["Si", 0.3369, 0.9033, 0.8757], ["O", 0.8075, 0.189, 0.9625], ["O", 0.5535, 0.9611, 0.966], ["O", 0.4749, 0.5098, 0.9622], ["O", 0.1186, 0.8337, 0.6353], ["O", 0.276, 0.7672, 0.8552], ["O", 0.1761, 0.3163, 0.961], ["O", 0.9641, 0.8739, 0.6691], ["Si", 0.8342, 0.3, 0.857], ["O", 0.5691, 0.4015, 0.6658], ["O", 0.353, 0.3574, 0.8127], ["O", 0.1987, 0.85, 0.9618], ["O", 0.9545, 0.959, 0.963], ["O", 0.1204, 0.7996, 0.7776], ["O", 0.6256, 0.0916, 0.7293], ["Si", 0.6639, 0.3651, 0.8101], ["O", 0.9009, 0.4353, 0.6251], ["O", 0.5371, 0.5023, 0.7155], ["O", 0.121, 0.0195, 0.7529], ["O", 0.373, 0.0333, 0.764], ["Hf", 0.8617, 0.9806, 0.6534], ["O", 0.5158, 0.2154, 0.8102], ["Si", 0.6617, 0.1413, 0.6402], ["O", 0.3701, 0.7462, 0.6883], ["Hf", 0.3474, 0.1906, 0.8341], ["O", 0.7348, 0.1354, 0.8531], ["O", 0.6047, 0.2515, 0.6271], ["O", 0.0217, 0.6294, 0.9117], ["Hf", 0.3192, 0.3423, 0.9351], ["O", 0.0465, 0.9563, 0.8785], ["O", 0.5855, 0.1522, 0.9316], ["Hf", 0.7746, 0.128, 0.7048], ["Si", 0.504, 0.4963, 0.8033], ["O", 0.6895, 0.8532, 0.6291], ["O", 0.7977, 0.1423, 0.6269], ["O", 0.7999, 0.3559, 0.8868], ["Hf", 0.1869, 0.8404, 0.8235], ["O", 0.3052, 0.6453, 0.9636], ["O", 0.004, 0.0349, 0.6251], ["O", 0.9933, 0.542, 0.96], ["O", 0.2143, 0.2003, 0.9057], ["Hf", 0.154, 0.361, 0.8258], ["Si", 0.0989, 0.121, 0.8818], ["Hf", 0.1306, 0.1805, 0.7325], ["O", 0.7645, 0.1743, 0.7791], ["Hf", 0.4652, 0.6751, 0.9384], ["O", 0.5157, 0.6407, 0.8103], ["Si", 0.5624, 0.276, 0.9421], ["Si", 0.2729, 0.7519, 0.7122], ["O", 0.1211, 0.6028, 0.7217], ["O", 0.7022, 0.9043, 0.8742], ["O", 0.0081, 0.4114, 0.7574], ["O", 0.5714, 0.6472, 0.6698], ["O", 0.4095, 0.2273, 0.9565], ["O", 0.9363, 0.6275, 0.6714], ["O", 0.1635, 0.1956, 0.851]]}, "definitions": "The barrier for holes is the channel's valence edge less the insulator's, and that for electrons is the insulator's conduction edge less the channel's. By our own rule, the glass's valence edge passes over one filled level for every 20 anions, which in oxides usually puts it 0.2 to 0.7 eV under the highest, and with nitrogen can put it further. Its conduction edge passes over up to as many empty levels that are spread over fewer than ten atoms.", "run_times": ["r²SCAN and HSE06 on the channel's crystal (4 atoms): 11 s on 16 vCPUs (Intel Xeon).", "melt, quench and vibrations of the glass with PET-MAD, 6 runs (108 atoms): 848 to 2,033 s each on 4 vCPUs (AMD EPYC, Intel Xeon).", "r²SCAN relaxation of the glass in the DFT code, 6 runs (108 atoms): 125 to 521 s each on 16 vCPUs (AMD EPYC, Intel Xeon).", "levels of the glass in the DFT code, once with HSE06 and twice with dielectric-dependent PBE0, 6 runs (108 atoms): 339 to 556 s each on 16 vCPUs (AMD EPYC).", "melt and quench of the insulator on the channel with PET-MAD, 10 runs (291 atoms): 788 to 2,720 s each on 16 vCPUs (AMD EPYC, Intel Xeon).", "r²SCAN relaxation of the stack in the DFT code, 10 runs (381 atoms): 470 to 856 s each on 16 vCPUs (AMD EPYC)."]}